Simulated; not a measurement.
{"formula": "Ti3AuC", "space_group": "Cmcm", "property": "optical response and colour of a metal", "method": {"name": "r²SCAN", "program": "dft", "known_error": "In our tests on 21 metals, its reflectance near 633 nm missed the measured one by 4 percentage points in the median, but by 19 to 28 in copper, TiN and AuAl₂, and in an earlier test by 38 in VN."}, "notes": ["The spectrum is that of independent particles, without local fields or spin–orbit coupling. The free electrons' damping isn't calculated, but taken as 0.1 eV. The transitions between bands are smeared by 0.1 eV, and their lifetimes, which would smooth peaks and dips, are left out.", "A reflectance is a flat surface's at normal incidence, and the colour is that of its mirror reflection in daylight. They and ε are means over polarisations. The film is free-standing and has that mean ε, and the sunlight is AM1.5G. The sphere is far smaller than the wavelength, and a value for a range is a mean over photon energy. The dip is the lowest clear local minimum from 390 to 750 nm, and its place is only rough.", "r²SCAN puts the filled d bands of Au too high, so any transitions from them begin too low, in a true metal by some tenths of an eV.", "The lowest plasmon is taken as the first energy at which ε₁ rises through zero with an ε₂ under 2, or under 5 if that zero is sharp. The strongest peak of energy loss can lie far higher. Over 8 eV ε₁ often grazes zero, so the plasmon can be many eV wide, and another zero could have counted. Its energy hasn't been tested against measurement."], "values": {"unscreened_plasma_energy_of_free_electrons_eV": 2.99, "least_unscreened_plasma_energy_over_polarisations_eV": 1.73, "polarisation_of_plasmon_and_onset": "along a", "lowest_plasmon_eV": 14.23, "interband_onset_eV": null, "reflectance_percent": {"450 nm": 44, "550 nm": 50, "633 nm": 54, "650 nm": 55}, "permittivity_at_633_nm": {"ε1": -1.3, "ε2": 19}, "dip_in_reflectance": {"wavelength_nm": 400, "reflectance_percent": 41}, "interband_ε2": {"0.5 eV": 54, "0.75 eV": 43, "1 eV": 37, "1.25 eV": 30, "1.5 eV": 27, "2 eV": 18, "3 eV": 12, "5 eV": 8.8}, "plasmonic_quality_−ε1/ε2_at_633_nm": 0.07, "colour_CIELAB": {"L*": 76, "a*": 2, "b*": 7, "C*": 7}, "sunlight_absorbed_by_an_opaque_piece_percent": 45, "daylight_through_a_10_nm_film_percent": 29, "width_of_hyperbolic_range_eV": 0.0, "absorption_of_a_small_sphere_in_water_um2_per_um3": {"400 to 700 nm": 16, "700 to 1350 nm": 5.1}, "mean_interband_ε2_from_800_to_2500_nm": 37}, "structure": {"cell": {"a": 3.114, "b": 11.107, "c": 8.423}, "sites": [["Ti", "4c", 0, 0.0415, 0.25], ["Ti", "8f", 0, 0.3773, 0.0482], ["Au", "4c", 0, 0.7467, 0.25], ["C", "4a", 0, 0, 0]], "relaxed_in": "r²SCAN", "starting_structure": "a guess, made by putting other elements into another crystal's structure, and relaxing or resizing it with learned potentials"}, "ground_state": {"method": "r²SCAN", "program": "dft", "energy_above_hull_meV_per_atom": 29, "magnetic_order": "none"}, "notes_on_the_results": {"notes": ["The free electrons' plasma energy is 2.99 eV (3.6 along a, 1.7 along b and 3.3 along c). The plasmon is given for light polarised along a, where the crystal conducts best. That polarisation's ε₁ first rises through zero at 1.75 eV, but with an ε₂ of 17 that is too damped to count as a plasmon. The lowest zero that is sharp, or has little loss, is the plasmon at 14.23 eV.", "For light polarised along a, the ε₂ of the transitions between bands is already over 1 at 0.3 eV, the lowest energy that is looked at, so no onset is given. A clear window, in which it stays under 1 just above the plasmon, is looked for only where the plasmon lies under 5 eV.", "At 633 nm, by axis, ε is 0.66 + 17i along a, 0.87 + 22i along b and −5.4 + 17i along c. Depending on the polarisation, it reflects 51% along a, 54% along b and 58% along c, a contrast of 8 points by the unrounded values.", "The absorption of a small sphere of it in water has no strong, clear peak between 0.5 and 5 eV, but rises to 47 μm² per μm³ by 5 eV. The sphere's plasmon needs ε₁ near −3.5 and a small ε₂.", "From 0.3 eV, the lowest energy that is looked at, to 2.43 eV, ε₁ is negative for one polarisation and positive for another, and that is the widest of several such stretches. But to count as hyperbolic it has to be larger in size than ε₂ in both, and no such range is 0.05 eV wide. Within that stretch it comes nearest at 0.31 eV, where ε is −69 + 107i along a, 33 + 52i along b and −47 + 91i along c.", "The remaining notes are on the crystal's structure and ground state.", "The crystal lies 29 meV per atom above another structure of this formula, one from Alexandria in space group Pm-3m."]}, "run_times": {"this_property": ["r²SCAN single point with independent-particle optics (10 atoms, 432 k-points, 216-point k-mesh for the optics, 137 bands, k·p interpolation between the k-points): 82 s on 4 vCPUs (AMD EPYC)."]}}